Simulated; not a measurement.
{"formula": "Rb4OBr2", "space_group": "I4/mmm", "property": "refractive index and optical absorption", "method": {"name": "r²SCAN+rVV10 by independent particles, moved to HSE06's gap, without excitons, local fields, phonons or spin–orbit coupling", "program": "dft", "known_error": "In our tests on 54 crystals with direct gaps over 1.2 eV, it missed the refractive index measured below the gap by 3% on average, while Abbe numbers were about a quarter too high, and absorption near the edge was often only half the measured."}, "notes": ["The onsets share the error of HSE06's gap. In our tests on 150 semiconductors to which it gave 1 to 4 eV, HSE06 missed the measured gap by 0.3 eV on average, and was up to about 1 eV too narrow in ionic ones."], "caution": "Some of these results are doubtful; see the notes after them.", "values": {"refractive_index_at_long_wavelengths": 1.62, "electronic_permittivity": 2.63, "refractive_index_at_589_nm": 1.66, "refractive_index_at_589_nm_by_polarisation": {"across c": 1.63, "along c": 1.71}, "birefringence_at_long_wavelengths": 0.033, "birefringence_at_589_nm": 0.088, "abbe_number": null, "onset_of_direct_absorption_at_1_per_μm_eV": 2.34, "onset_above_band_gap_eV": 0.64, "onset_of_direct_absorption_at_10_per_μm_eV": 5.72, "direct_absorption_at_589_nm_per_μm": 0.59, "efficiency_of_an_ideal_solar_cell_0.5_μm_thick_by_direct_absorption_percent": 15.3}, "structure": {"cell": {"a": 5.376, "c": 17.127}, "sites": [["Rb", "4c", 0, 0.5, 0], ["Rb", "4e", 0, 0, 0.1555], ["O", "2a", 0, 0, 0], ["Br", "4e", 0, 0, 0.3584]], "relaxed_in": "r²SCAN+rVV10", "starting_structure": "a measured one from the Crystallography Open Database"}, "ground_state": {"method": "r²SCAN+rVV10", "program": "dft", "energy_above_hull_meV_per_atom": 17, "magnetic_order": "none"}, "notes_on_the_results": {"notes": ["Every transition is moved up by 0.90 eV, which makes the least direct gap 1.71 eV, as in HSE06. That is also its band gap.", "The transition across r²SCAN+rVV10's least direct gap, at Γ, is weak: its Kane energy 2|p|²/m is 0.12 eV, as a mean over polarisations (0.18 across c and 0.00 along c). That is summed over the 2 transitions within about 0.03 eV of the lowest. No transition at that point up to 3.0 eV higher has a mean Kane energy of 1 eV.", "Direct absorption that is under 1 per μm, but can still matter in a thick piece, begins at the least direct gap of 1.71 eV.", "Some polarisation reaches 1 per μm at 2.30 eV, and at 3.25 eV all of them do, a spread of 0.95 eV. By axis, it is first reached at 3.25 eV across c and 2.30 eV along c.", "Up to 9 eV, the mean ε₂, smoothed, has peaks of 1.2 at 6.4 eV, 3.1 at 8.0 eV and 3.3 at 8.9 eV.", "Light of 589 nm lies above the direct gap, so the index there is the real part of a complex one, which we haven't tested and which can change fast with the wavelength. The mean index doesn't rise from 656 nm to 486, where it is 1.66 and 1.66, so it has no Abbe number.", "Sunlight (AM1.5G) offers 22.2 mA/cm² above the band gap of 1.71 eV, of which a film 500 nm thick on a mirror, with no reflection at its front, absorbs 11.9. With only the radiative loss of a perfect absorber with that gap, a film's efficiency would be 15.3%. That is as uncertain as the absorption near the edge.", "The shift exceeds the gap that it corrects, so the strength of the absorption near the edge is uncertain.", "The remaining notes are on the crystal's structure and ground state.", "At its size, the gap in r²SCAN+rVV10 is typically 20 to 40% too narrow, by our tests, and can be under half the real one."]}, "run_times": {"this_property": ["HSE06 single point with band energies (7 atoms, 75 k-points, bands at 2 k-points): 15 s on 16 vCPUs (AMD EPYC).", "r²SCAN+rVV10 single point with independent-particle optics, 2 runs (7 atoms, 147 k-points): 13 s (1 k-point for the optics, 13 empty bands) and 52 s (43 empty bands) on 4 vCPUs (AMD EPYC).", "Together these used 8.3 vCPU-minutes."]}}